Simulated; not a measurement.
{"subject": "Diffusion of one Sn adatom on Ni(100)", "series": ["Adatoms on Ni(100), in which the adatom changes", "Sn adatoms on metals' fcc (100) faces, in which the substrate's metal changes"], "substrate": "The cell has Ni₈₀ and one adatom, in 10.05 × 10.05 Å at 90°, and is 23.0 Å high. It was cut from the fcc crystal (a = 3.554 Å in RPBE), with close-packed rows along x, and its lowest 32 atoms are held. In RPBE the slab's moments of over 0.3 μB are all parallel. The clean slab was relaxed in each semilocal method, also from one random shake, which found nothing lower by over 0.02 eV. No other reconstruction was tried, whatever the real face does.", "method": {"RPBE": "Plane-wave PAW in the DFT code, with a cutoff of 420 eV (the middle of a smooth one), 3 × 3 k-points centred on Γ, Gaussian smearing of 0.15 eV extrapolated to zero, and a dipole correction. Spin is collinear, with a free moment. Each site and saddle is converged to 0.03 eV/Å on DFT's own forces, and each saddle's DFT curvature along its path is negative or nearly zero, unless a doubt says otherwise. Forces had an SCF tolerance of 1e-6 eV an atom, which is looser than the default. Each energy had the default, and the program's search for lower electronic states. In a magnetic slab that search keeps the order of the slab's moments.", "r²SCAN+rVV10": "Converged in the same way at its own lattice constant (-2.5%), with a cutoff of 510 eV. Its points began at RPBE's, and it had no search of its own for other sites or paths.", "search": "The learned potential PET-OMat-S v1.0.0, corrected to this case's 12 RPBE points, proposed the structures. From 5 unlike places it found 1 site and traced 1 path between sites, and 2 exchanges with one surface atom, of which DFT followed the lowest if it came within about 0.6 eV of the hops. Every energy here is DFT's, but which sites a saddle joins, and the stability of each point in other directions, rest on that corrected potential. An exchange that DFT didn't follow can still end far below the adatom's lowest site.", "left_out": "The energies have no zero-point or thermal part, and no spin–orbit coupling. The cell is neutral, and the surface has no defects but those named."}, "known_errors": ["Against 87 measured barriers on flat faces, mostly of metals, r²SCAN+rVV10's median error is 26% (0.08 eV), more often too high than too low, which misses our mark of 20%. Between cases that share an adatom or a substrate and differ by over 0.1 eV, it has the right order in 169 of 186 pairs, with a mean error of 47% of the mean difference. The measurements have errors too, and those of different laboratories sometimes differ severalfold. On the 67 that all three have, the median errors are 25% in r²SCAN+rVV10, 26% in PBEsol and 19% in RPBE.", "Against 26 measured adsorption energies of metal atoms, nearly all on metals, r²SCAN+rVV10's median error is 26% (0.53 eV; always guessing the measured median gives 15%), and it binds too strongly in 21. That misses our mark of 10%.", "A harder search from other starts, begun on another potential, was made for 24 random cases of this sort. It changed none of 31 barriers by over 0.03 eV, and 2 more had a value in only one of the searches. Rearranged structures are only met by chance, and it met one over 0.1 eV below the usual search's lowest in 1 of those cases. In one its lowest site was 1.6 eV (20%) higher.", "In 15 random cases on flat metals, two more layers with a finer k-mesh and more vacuum changed barriers by a mean of 0.01 eV (2% of their mean size) and at most 0.03 eV, and adsorption energies by a mean of 0.04 eV (1% or less of their mean size) and at most 0.14 eV. In 1 case the larger cell gave no barrier. In one more the two cells' lowest sites were unlike structures, 2.8 eV apart.", "In 11 random cases on flat metals, a wider cell changed barriers by a mean of 0.01 eV (3% of their mean size) and at most 0.07 eV, and adsorption energies by a mean of 0.04 eV (1% of their mean size) and at most 0.11 eV. In one more the two cells' lowest sites were unlike structures, 1.1 eV apart."], "meanings": "An adsorption energy is from the clean slab and the free atom, and is negative where the atom binds. A barrier for hopping is the highest saddle on the lowest route that was found from the adatom's lowest site to a copy of it, less that site's energy. A structure counts as rearranged, and not as a site, if an atom of the slab has left its place, or if the adatom lies over 2 Å below where it would touch the slab from above (by covalent radii).", "energies_eV": {"barrier for hopping, in the easiest direction": {"RPBE": 0.447, "r²SCAN+rVV10": 0.526}, "adsorption energy": {"RPBE": -3.999, "r²SCAN+rVV10": -4.859}}, "rates_per_second": {"about": "At 25, 100, 250 and 400 °C, for crossing one copy of that saddle from the site that its barrier counts from, by transition-state theory with no tunnelling or recrossing. Every method takes RPBE's prefactors, which treat the adatom alone, on a held slab, as a quantum harmonic oscillator. The prefactors haven't been checked against measurements, and an error of 0.1 eV in a barrier changes a rate 49-fold at 25 °C and 5.6-fold at 400 °C.", "hopping, in the easiest direction": {"prefactor": "2.0e12, 2.0e12, 2.0e12, 2.0e12 (from vibrations of 2.2, 2.2 and 3.9 THz at the site, and 2.1 and 4.4 THz across the saddle)", "RPBE": "5.7e4, 1.9e6, 1.0e8, 9.2e8", "r²SCAN+rVV10": "2.6e3, 1.6e5, 1.8e7, 2.4e8"}}, "routes_in_RPBE": {"barrier for hopping, in the easiest direction": "Routes of this height span the whole plane. On the corrected potential one of them has 1 move, of 2.5 Å, and advances by (2.5, 0.0) Å."}, "sites_and_saddles_in_RPBE": {"lowest site": {"place": "a fourfold hollow", "nearest_neighbours_A": "4 Ni at 2.62", "height_over_the_clean_slab's_outermost_atom_A": 1.93, "most_displaced_atom_of_the_slab": "Ni, by 0.03 Å", "adatom's_Bader_charge_e": 0.36, "adatom's_Hirshfeld_moment_muB_along_the_top_layer's": -0.13, "change_in_the_work_function_eV": -0.16, "atoms_around_the_adatom_A": "Sn 0.00 0.00 0.00; Ni 1.27 -1.27 -1.91; Ni 1.27 1.27 -1.91; Ni -1.27 -1.27 -1.91; Ni -1.27 1.27 -1.91; Ni 0.00 0.00 -3.65"}, "saddle of the hop": {"energy_over_the_lowest_site_eV": 0.447, "place": "a bridge", "nearest_neighbours_A": "1 Ni at 2.49, 1 Ni at 2.50", "height_over_the_clean_slab's_outermost_atom_A": 2.1, "most_displaced_atom_of_the_slab": "Ni, by 0.05 Å", "adatom's_Bader_charge_e": 0.41, "adatom's_Hirshfeld_moment_muB_along_the_top_layer's": -0.14, "change_in_the_work_function_eV": -0.26, "adatom's_rough_share_of_the_motion_along_the_path": 0.96, "atoms_around_the_adatom_A": "Sn 0.00 0.00 0.00; Ni -1.28 0.00 -2.14; Ni 1.28 0.00 -2.14; Ni -1.25 -2.49 -2.08; Ni -1.25 2.49 -2.08; Ni 1.26 -2.49 -2.08; Ni 1.26 2.49 -2.08; Ni 0.00 -1.27 -3.84; Ni 0.00 1.27 -3.84"}}, "clean_surface": {"work_function_eV": {"RPBE": 4.72, "r²SCAN+rVV10": 5.06}, "top_layer's_d_band_centre_from_the_Fermi_level_eV": {"RPBE": {"Ni": -1.35}}, "largest_Hirshfeld_moment_of_an_atom_muB": {"RPBE": 0.75, "r²SCAN+rVV10": 0.79}}, "free_atom": {"moment_muB": {"RPBE": 2.0, "r²SCAN+rVV10": 2.0}}, "run_times": ["r²SCAN+rVV10 relaxation of a bulk metal in the DFT code (1 atoms): 9 s on 8 vCPUs (AMD EPYC).", "r²SCAN+rVV10 relaxation of a clean slab (80 atoms): 512 s on 16 vCPUs (AMD EPYC).", "RPBE relaxation of a bulk metal in the DFT code (1 atoms): 8 s on 8 vCPUs (AMD EPYC).", "RPBE relaxation of a clean slab, 2 runs (80 atoms): 27 to 224 s each on 16 vCPUs (AMD EPYC).", "search for sites and paths on the learned potential PET-OMat-S v1.0.0 (81 atoms): 81 s on 8 vCPUs (Intel Xeon).", "RPBE single points that steer the search in the DFT code, 4 runs (81 atoms): 10 to 18 s each on one H100.", "search for sites and paths on the learned potential PET-OMat-S v1.0.0, corrected to the DFT points so far, 2 runs (81 atoms): 130 to 143 s each on 8 vCPUs (Intel Xeon).", "RPBE points that settle a minimum, and its search for lower states, in the DFT code (81 atoms): 49 s on one H100.", "RPBE points that settle a saddle, and its search for lower states, in the DFT code (81 atoms): 36 s on one H100.", "RPBE single point of a clean slab, with the search for lower states, in the DFT code (80 atoms): 217 s on 16 vCPUs (AMD EPYC).", "RPBE states of a free atom in the DFT code (1 atoms): 39 s on 8 vCPUs (AMD EPYC).", "RPBE single points for the adatom's vibrations in the DFT code, 2 runs (81 atoms): 28 to 33 s each on one H100.", "r²SCAN+rVV10 single point of a clean slab, with the search for lower states, in the DFT code (80 atoms): 424 s on 16 vCPUs (AMD EPYC).", "r²SCAN+rVV10 states of a free atom in the DFT code (1 atoms): 259 s on 8 vCPUs (AMD EPYC).", "r²SCAN+rVV10 points that settle a minimum, and its search for lower states, in the DFT code (81 atoms): 44 s on one H100.", "r²SCAN+rVV10 points that settle a saddle, and its search for lower states, in the DFT code (81 atoms): 84 s on one H100."]}